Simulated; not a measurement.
{"formula": "GaGeAsSe", "space_group": "P3m1", "property": "one free layer's structure and bands, and the energy to peel it off the crystal", "method": {"name": "r²SCAN+rVV10, with HSE06 for the gap that is marked so", "program": "dft", "known_error": "In our tests its exfoliation energies lay within the wide scatter of measurements for three crystals and 35% under the one measurement for a fourth, the gaps of 11 monolayers were on average a fifth narrower than tunnelling spectra give on a substrate (which itself narrows them), and the ionisation energies of three dichalcogenides were within 0.15 eV of the usual values on a substrate, so that with the narrow gaps their affinities came out 0.4 to 0.6 eV too large, while wide-gap BN's ionisation energy was 1.5 eV too small. Those tests were all without HSE06."}, "notes": ["A layer's two faces differ, and the crystal's layers all point one way, so the free layer's energy includes that of the field across it, which the crystal lacks.", "The layer is polar, so its ionisation energies and affinities are for its lower face and then its upper one, by the heights in its structure.", "The layer's values leave out spin–orbit coupling.", "The layer was relaxed with about 14 Å of vacuum between its images, keeping its symmetry, and wasn't tested for distortions or unstable vibrations. Its cell is converged to about 0.3% by its stress, with any steps made between relaxations in fixed cells.", "The space group and the ground state are the bulk crystal's, as are the sizes of the errors in the later notes, though their warnings about the method hold for the layer too."], "caution": "Some of these results are doubtful; see the notes after them.", "structure": {"free_layer": {"layer_group_in_its_standard_setting": "p3m1", "cell": {"a": 3.765, "b": 3.765, "gamma": 120.0}, "columns": ["element", "x", "y", "height_Å"], "atoms": [["Ga", 0.0, 0.0, -1.202], ["Ge", 0.0, 0.0, 1.22], ["As", 0.6667, 0.3333, 2.345], ["Se", 0.3333, 0.6667, -2.345]], "relaxed_in": "r²SCAN+rVV10"}, "bulk_crystal": {"cell": {"a": 3.777, "c": 7.911}, "sites": [["Ga", "1a", 0, 0, 0], ["Ge", "1a", 0, 0, 0.3064], ["As", "1b", "1/3", "2/3", 0.4479], ["Se", "1c", "2/3", "1/3", 0.857]], "relaxed_in": "r²SCAN+rVV10", "starting_structure": "a calculated one from the Alexandria database"}}, "values": {"exfoliation_energy_meV_per_Å2": 15.9, "exfoliation_energy_meV_per_atom": 49, "exfoliation_energy_from_a_better_stacking_meV_per_Å2": 16.6, "layer_band_gap_eV": 1.96, "layer_gap_is_direct": false, "layer_least_direct_gap_eV": 2.11, "layer_valence_top_at": "Γ", "layer_conduction_bottom_at": "M", "layer_band_gap_hse06_eV": 2.36, "layer_ionisation_energy_eV": [5.56, 5.92], "layer_electron_affinity_eV": [3.6, 3.96], "layer_step_in_vacuum_level_eV": 0.36, "layer_magnetic_order": "none", "layer_thickness_between_outermost_nuclei_Å": 4.69, "layer_strain_when_freed_percent": -0.3, "layer_spacing_in_the_crystal_Å": 7.91, "shortest_contact_between_layers_Å": 3.9}, "ground_state": {"method": "r²SCAN+rVV10", "program": "dft", "energy_above_hull_meV_per_atom": 29, "magnetic_order": "none"}, "notes_on_the_results": {"notes": ["By an estimate from runs of rigid layers, the crystal would gain 0.7 meV/Å² by sliding its layers to another stacking.", "Where the edges lie is less sure than the gap, since other valleys may come close.", "In HSE06, by the DFT code, at the same positions and without spin–orbit coupling or a dipole correction, the layer's gap is 2.36 eV, indirect by 0.10 eV. The crystal's gap in HSE06 is 1.15 eV.", "The shortest contact between the crystal's layers is As–Se, which may be partly a chemical bond, unlike those in the van der Waals crystals of our tests.", "The remaining notes are on the crystal's structure and ground state.", "At its size, the gap in r²SCAN+rVV10 is typically 20 to 40% too narrow, by our tests, and can be under half the real one."]}, "run_times": {"this_property": ["r²SCAN+rVV10 single point, 6 runs (4 atoms): from 6 s (36 k-points, cell with vacuum) to 19 s (320 k-points) on 4 vCPUs (AMD EPYC), summing to 60 s.", "r²SCAN+rVV10 relaxation in a fixed cell, 3 runs (4 atoms, 64 k-points, cell with vacuum, 5 steps): 8 to 11 s each on 4 vCPUs (AMD EPYC), summing to 29 s.", "r²SCAN+rVV10 single point with band energies, 2 runs (4 atoms, 36 k-points, cell with vacuum): 7 s (bands at 11 k-points) and 13 s (bands at 38 k-points) on 4 vCPUs (AMD EPYC).", "HSE06 single point with band energies, 2 runs (4 atoms, bands at 2 k-points): 16 s (36 k-points, cell with vacuum) and 24 s (196 k-points) on 16 vCPUs (AMD EPYC).", "Together these used 18 vCPU-minutes."]}}